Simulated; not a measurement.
{"formula": "PbBrCl", "space_group": "R-3m", "property": "band gap", "method": {"name": "HSE06, without phonons or spin–orbit coupling, but for the values that name the coupling", "program": "dft", "known_error": "In our tests on ten halides of Tl or Pb, HSE06 without spin–orbit coupling missed the measured gap by 0.3 eV on average, either way."}, "notes": ["HSE06's band edges were sought on its k-mesh, at points where the ground state's bands lie at or near their edges, and where its own levels pointed to a narrower gap. So a place that symmetry doesn't fix is usually taken from those bands, and is only rough.", "The change that spin–orbit coupling makes to the gap is from HSE06 made self-consistent with it.", "In our tests on five halides of Tl or Pb, HSE06's gap with the coupling was 0.4 to 1.0 eV narrower than the measured one.", "Coordinates of k are in the reciprocal axes of the conventional cell."], "caution": "The crystal's structure or ground state is in some doubt; see the notes after the results.", "values": {"band_gap_eV": 3.48, "gap_type": "indirect", "valence_top_at": "near k = (0.31, 0.33, 1.17)", "conduction_bottom_at": "Γ", "least_direct_gap_eV": 3.66, "least_direct_gap_at": "Γ", "band_gap_with_spin_orbit_eV": 2.94, "least_direct_gap_with_spin_orbit_eV": 3.1}, "structure": {"cell": {"a": 4.395, "c": 35.242}, "sites": [["Pb", "3a", 0, 0, 0], ["Pb", "3b", 0, 0, 0.5], ["Br", "6c", 0, 0, 0.214], ["Cl", "6c", 0, 0, 0.3741]], "relaxed_in": "r²SCAN+rVV10", "starting_structure": "a calculated one from the Open Quantum Materials Database"}, "ground_state": {"method": "r²SCAN+rVV10", "program": "dft", "energy_above_hull_meV_per_atom": 86, "band_gap_eV": 2.94, "band_gap_with_spin_orbit_eV": 2.42, "magnetic_order": "none"}, "notes_on_the_results": {"notes": ["The remaining notes are on the crystal's structure and ground state.", "The crystal lies 86 meV per atom above another structure of this formula, one from the Materials Project in space group Pnma."]}, "run_times": {"this_property": ["HSE06 single point with band energies, 2 runs (6 atoms): 9 s (25 k-points, bands at 2 k-points) and 15 s (64 k-points, bands at 4 k-points) on 16 vCPUs (Intel Xeon).", "HSE06+SOC single point with band energies (6 atoms, 25 k-points, bands at 2 k-points): 36 s on 16 vCPUs (Intel Xeon).", "Together these used 16 vCPU-minutes."]}}